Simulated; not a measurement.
{"formula": "ScHf3Ru4", "space_group": "Pmmm", "property": "Mössbauer parameters", "of": {"nucleus": "99Ru"}, "method": {"name": "r²SCAN", "program": "dft", "known_error": "In our tests its isomer shifts missed 11 measured ones by 0.06 mm/s on average, of a range of 1.9."}, "notes": ["The parameters are for atoms at rest. Velocities are for the γ ray of 89.4 keV. The coupling is eQVzz, for the excited level's tabulated quadrupole moment Q of +231 mb (Stone, IAEA, INDC(NDS)-0833, 2021). A site's number counts its element's sites in the structure's order.", "The isomer shift is against Ru metal, from the density at the nucleus by a straight line that is fitted to the measured shifts of 11 sites. Four of those are complex ions, which we calculated in salts of our own choice. We haven't compared this nucleus's calculated couplings with measured ones.", "Spin–orbit coupling is left out, which can move the gradients at and beside Hf. In our tests it moved some heavy elements' by next to nothing, and Bi's in Bi₂Se₃ by over half."], "values": {"sites": {"Ru1": {"isomer_shift_mm_per_s": -0.1, "quadrupole_coupling_mm_per_s": 0.07, "Vzz_1e21_V_per_m2": 0.96, "asymmetry": 0.2, "Vzz_axis": "along c"}, "Ru2": {"isomer_shift_mm_per_s": -0.1, "quadrupole_coupling_mm_per_s": 0.1, "Vzz_1e21_V_per_m2": 1.29, "asymmetry": 0.59, "Vzz_axis": "along a"}, "Ru3": {"isomer_shift_mm_per_s": -0.1, "quadrupole_coupling_mm_per_s": -0.02}}, "mean_isomer_shift_mm_per_s": -0.1}, "structure": {"cell": {"a": 3.224, "b": 4.556, "c": 9.103}, "sites": [["Sc", "1a", 0, 0, 0], ["Hf", "1c", 0, 0, 0.5], ["Hf", "2r", 0, 0.5, 0.2464], ["Ru", "1f", 0.5, 0.5, 0], ["Ru", "1h", 0.5, 0.5, 0.5], ["Ru", "2s", 0.5, 0, 0.2538]], "relaxed_in": "r²SCAN", "starting_structure": "a calculated one from the Alexandria database"}, "ground_state": {"method": "r²SCAN", "program": "dft", "energy_above_hull_meV_per_atom": 0, "magnetic_order": "none"}, "notes_on_the_results": {"notes": ["At Ru3, a coarser mesh of k-points changes the quadrupole coupling by 0.01 mm/s.", "So its gradient, in 10²¹ V/m², isn't given as a value: Vzz = −0.22 along b and η = 0.56.", "By Löwdin's projections, Ru1's d orbitals hold 7.50 electrons, and dxy + dx²−y² − (dxz + dyz)/2 − dz² is +0.07, with z along the axis of Vzz; Ru2's d orbitals hold 7.43 electrons, and dxy + dx²−y² − (dxz + dyz)/2 − dz² is +0.01, with z along the axis of Vzz; Ru3's d orbitals hold 7.46 electrons, and dxy + dx²−y² − (dxz + dyz)/2 − dz² is +0.03, with z along the axis of Vzz. These counts move charge from anions to cations, so they compare only between sites with like neighbours, and to about 0.03 electron. A positive imbalance makes Vzz more positive, but uneven p orbitals, which aren't counted, often outweigh it."]}, "run_times": {"this_property": ["r²SCAN single point with electric field gradients, 2 runs (8 atoms): 15 s (1,400 k-points) and 30 s (2,808 k-points) on 16 vCPUs (AMD EPYC).", "r²SCAN single point (8 atoms, 640 k-points): 53 s on 4 vCPUs (AMD EPYC).", "Together these used 16 vCPU-minutes."]}}